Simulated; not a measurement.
{"formula": "TlAl3S5", "space_group": "C2/m", "property": "effective masses", "method": {"name": "r²SCAN without spin–orbit coupling or phonons, as the bare bands' conductivity masses, averaged over each edge's carriers at 300 K", "program": "The DFT code and BoltzTraP2 26.3.1", "known_error": "Without spin–orbit coupling, masses in compounds of Tl, Pb, Bi, Po or At can be far off, and in our tests on two lead chalcogenides were about four times the measured ones or more."}, "notes": ["A carrier's mass is the harmonic mean over directions.", "The distance to the next band is the least at one k-point, among the states within 0.1 eV of the edge.", "Spin–orbit coupling on its heavy atoms can change the masses markedly.", "Coordinates of k are in the reciprocal axes of the conventional cell.", "The remaining notes are on the crystal's structure and ground state.", "The gap in r²SCAN is typically 20 to 30% too narrow, by our tests.", "With spin–orbit coupling a gap in r²SCAN is usually too narrow, so it needn't be nearer the real one than the gap without."], "structure": {"cell": {"a": 19.586, "b": 3.529, "c": 11.992, "beta": 121.58}, "sites": [["Tl", "4i", 0.2376, 0, 0.3201], ["Al", "2a", 0, 0, 0], ["Al", "2c", 0, 0, 0.5], ["Al", "4i", 0.3341, 0, 0.1031], ["Al", "4i", 0.4723, 0, 0.7122], ["S", "4i", 0.079, 0, 0.8978], ["S", "4i", 0.0972, 0, 0.4278], ["S", "4i", 0.241, 0, 0.8753], ["S", "4i", 0.4217, 0, 0.8475], ["S", "4i", 0.4299, 0, 0.3465]], "relaxed_in": "r²SCAN", "starting_structure": "a guess, made by putting other elements into another crystal's structure, and relaxing or resizing it with learned potentials"}, "values": {"electron_mass_mₑ": 1.0, "electron_masses_by_direction_mₑ": {"along b": 0.55, "at 6° from c": 1.2, "at 6° from the normal to the bc plane": 2.7}, "electron_density_of_states_mass_mₑ": 2.3, "effective_density_of_conduction_states_at_300_K_per_cm3": 8.5e+19, "conduction_bottom_at": "near k = (0.02, 0.47, 0.11)", "distance_to_the_next_conduction_band_eV": 0.01, "hole_mass_mₑ": 0.98, "hole_masses_by_direction_mₑ": {"at 6° from the normal to the bc plane": 0.48, "at 6° from c": 1.9, "along b": 2.3}, "hole_density_of_states_mass_mₑ": 1.3, "effective_density_of_valence_states_at_300_K_per_cm3": 3.5e+19, "valence_top_at": "zone-boundary point k = (0, 0, 0.5)", "distance_to_the_next_valence_band_eV": 0.18}, "ground_state": {"method": "r²SCAN", "program": "dft", "energy_above_hull_meV_per_atom": 42, "magnetic_order": "none"}, "run_times": {"this_property": ["r²SCAN single point with band energies, 6 runs (18 atoms, 40 k-points): from 6 s (bands at 46 k-points) to 22 s (bands at 320 k-points) on 16 vCPUs (Intel Xeon), summing to 83 s.", "r²SCAN single point with band energies (18 atoms, 40 k-points, bands at 1 k-point): 13 s on 4 vCPUs (Intel Xeon).", "BoltzTraP2, band interpolation and Boltzmann transport (18 atoms, 7 bands, 800 irreducible k-points): 19 s on 4 vCPUs (AMD EPYC).", "Together these used 24 vCPU-minutes."]}}